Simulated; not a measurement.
{"formula": "TaSe2", "space_group": "P6_3/mmc", "property": "magnetic ground state among collinear orders", "method": {"name": "r²SCAN+rVV10", "program": "dft", "known_error": "On metals with no moment on V to Ni or in an f shell in our tests, it told rightly whether a magnet has a net moment or is an antiferromagnet in 4 of 7, gave moments to 7 of 18 that have no magnetic order, and made weak magnets' moments several times too large. Its competing phases and elements may have used one too. Put on one zero, their energies agreed within 0.13 meV per atom in nine of ten, but about one magnetic run in fifty ended in another state."}, "notes": ["The moments are spins alone, and a site's is that within a sphere whose radius is about 0.4 of its atom's shortest bond.", "A label such as Ta2 counts that element's sites, in the structure's order.", "The values with spin–orbit coupling rest on a further run, with no atom moved and the spins started along c. All the others leave it out.", "The magnetic orders were compared without spin–orbit coupling, which is strong on Ta, and can change which is lowest.", "r²SCAN+rVV10 can give a metal moments that are too large, or that the real one lacks, and can choose the wrong order."], "caution": "Some of these results are doubtful; see the notes after them.", "structure": {"cell": {"a": 3.47, "c": 25.371}, "sites": [["Ta", "2a", 0, 0, 0], ["Ta", "2b", 0, 0, 0.25], ["Se", "4f", "1/3", "2/3", 0.0646], ["Se", "4f", "1/3", "2/3", 0.6848]], "relaxed_in": "r²SCAN+rVV10", "starting_structure": "a calculated one from the Materials Project"}, "values": {"magnetic_order": "antiferromagnetic", "kind_of_order_is_decided_in_this_method": true, "net_moment_μB_per_formula_unit": 0.0, "site_moments_μB": {"Ta2": [0.33, -0.33, 0.13, -0.13]}, "with_spin_orbit": {"sizes_of_spin_moments_μB": {"Ta": {"from": 0.01, "to": 0.31}}}, "without_it_on_the_same_k_points": {"sizes_of_spin_moments_μB": {"Ta": {"from": 0.01, "to": 0.33}}}, "list_of_orders": [{"order": "the ground state's order (spins opposed in all of the Ta2–Ta2 pairs at 6.01 Å)", "energy_meV_per_magnetic_atom": -21}, {"order": "parallel spins (0.4 μB on Ta)", "energy_meV_per_magnetic_atom": 0}, {"order": "spins opposed in none of the Ta2–Ta2 pairs at 6.01 Å and half at 12.71 Å (0.4 μB on Ta)", "energy_meV_per_magnetic_atom": 0.1}, {"order": "spins opposed in none of the Ta2–Ta2 pairs at 6.01 Å and all at 12.71 Å (0.4 μB on Ta)", "energy_meV_per_magnetic_atom": 1.4}]}, "ground_state": {"method": "r²SCAN+rVV10", "program": "dft", "energy_above_hull_meV_per_atom": 9}, "notes_on_the_results": {"notes": ["By their coarse meshes of k-points, the list's energies can be several meV off.", "The crystal lies 9 meV per atom above another structure of this formula, a measured one (COD 2310532) in space group P6_3/mmc too but with its atoms arranged differently.", "Spins are parallel out to 3.47 Å, and opposed in all of the Ta2–Ta2 pairs at 6.01 Å and in 2/3 at 6.94 Å. The spins form (100) layers 3.0 Å apart, two up and two down.", "This is the lowest state found from 13 collinear starts. The list's distances and energies, per magnetic atom, are from rougher runs with fewer k-points, on the structure relaxed from parallel spins. With the two compared states relaxed and with the full k-points, this state lies 19.7 meV per magnetic atom below parallel spins. The list leaves out the state without moments, which lies at +32. The atoms that count as magnetic here are 1/4 of the Ta."]}}